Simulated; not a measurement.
{"material": "amorphous B₂Ti₂O₇ on GaN", "family": "amorphous insulators on GaN and silicon carbide", "design": {"channel": "GaN", "host": "B", "guest": "Ti", "share": 0.5, "nitrogen": 0}, "what": "one periodic stack of amorphous B₂Ti₂O₇ and GaN(0001), with two interfaces", "formula": "Ga120Ti22B22H18N120O86", "method": "Quenched from the melt with the learned potential PET-MAD, and partly relaxed in r²SCAN with the channel's inner planes held. The barriers use this stack's line-up, HSE06 edges for the channel, and dielectric-dependent PBE0 edges for the vibrating glass. The channel is two mirrored halves, whose backs are capped with hydrogen and face each other across a gap.", "check_against_measurements": {"summary": "Barriers for holes were compared with 18 photoemission values from three groups, mostly of simple oxides on GaN. A change of insulator within one group's values was 0.63 eV off, against 1.03 eV for predicting no change, but among the metal oxides alone it was hardly better than predicting no change. Barriers for electrons failed the same check (1.6 eV off, no better than no change), and oxynitrides, the interface's own dipole and the other properties are unchecked.", "properties": {"barrier for holes": {"bar": "missed, with an error in a change of 0.63 eV, where 0.5 was allowed and predicting no change gives 1.03", "least_change_taken_as_resolved": "0.65 eV"}}, "failed": {"barrier for electrons": "an error in a change of 1.63 eV, against a bar of 0.50 and 1.60 for predicting no change"}}, "known_limit": "Against 12 measured cases on GaN and SiC, ten of this method's conduction edges were within about 0.8 eV, as often high as low. MgO's was about 3 eV too low, and that of an oxide of Al and Ti 1.5 eV too high. So a change in the barrier for electrons between insulators was no better than predicting none.", "caveats": ["By our own rule, a cell is partly crystallised if its cations' strongest Bragg peak is over half a perfect crystal's. Glassy ones have 0.15 to 0.4 of it, and some lie between.", "The hybrid's gaps of these glasses can miss those of real films by about 2 eV either way. Silica's is 9.9 eV against a measured 8.9 (Afanas'ev and Stesmans, 2000), and MgO's barriers on GaN are 2.3 eV for holes and 0.1 for electrons, against a measured 1.2 and 2.8 (Supardan and colleagues, 2019)."], "against_photoemission": "This very pair wasn't compared. In the check's TiO₂ on GaN, the insulator's conduction edge over the channel's valence edge is 0.53 eV above one group's measured value, and the barrier for holes is 0.34 eV above one group's measured value. This design may miss by another amount.", "quench_ps": 13.8, "partly_crystallised": false, "strongest_bragg_peak_of_the_cations": 0.147, "barriers_ev": {"electrons": 1.344, "holes": 1.674}, "r2scan_gap_at_one_k_point_ev": 1.916, "largest_force_left_ev_angstrom": 0.128, "structure_from_learned_potential": {"lattice_angstrom": [[9.567, 5.524, 0.0], [-9.567, 5.524, 0.0], [0.0, 0.0, 49.026]], "sites_fractional": [["Ga", 0.9991, 0.4996, 0.571], ["Ga", 0.1614, 0.8311, 0.5725], ["Ga", 0.9839, 0.9882, 0.5729], ["Ga", 0.1656, 0.3353, 0.5719], ["Ga", 0.332, 0.6647, 0.5672], ["Ga", 0.3375, 0.1623, 0.5732], ["Ga", 0.4911, 0.4928, 0.5725], ["Ga", 0.6623, 0.8321, 0.5712], ["Ga", 0.4917, 0.9948, 0.5716], ["Ga", 0.6715, 0.3335, 0.5718], ["Ga", 0.8295, 0.6657, 0.5718], ["Ga", 0.8268, 0.1631, 0.5712], ["N", 0.1634, 0.6664, 0.5583], ["N", 0.3268, 0.9941, 0.5584], ["N", 0.1629, 0.1614, 0.5628], ["N", 0.3299, 0.4956, 0.5571], ["N", 0.4986, 0.8345, 0.5578], ["N", 0.5025, 0.3315, 0.5595], ["N", 0.6594, 0.662, 0.56], ["N", 0.8274, 0.0003, 0.5578], ["N", 0.6588, 0.1616, 0.5589], ["N", 0.8343, 0.5003, 0.5581], ["N", 0.9954, 0.8302, 0.5588], ["N", 0.9971, 0.3307, 0.5594], ["Ga", 0.1654, 0.6672, 0.5188], ["Ga", 0.3324, 0.999, 0.5192], ["Ga", 0.1662, 0.1653, 0.5206], ["Ga", 0.3333, 0.4989, 0.5182], ["Ga", 0.501, 0.8348, 0.5185], ["Ga", 0.5008, 0.3331, 0.5197], ["Ga", 0.6655, 0.6657, 0.5197], ["Ga", 0.8329, 0.0002, 0.5188], ["Ga", 0.6654, 0.166, 0.5193], ["Ga", 0.8334, 0.5001, 0.5189], ["Ga", 0.9996, 0.8328, 0.5194], ["Ga", 0.9998, 0.3331, 0.5193], ["N", 0.0, 0.5, 0.5063], ["N", 0.1667, 0.8333, 0.5063], ["N", 0.0, 0.0, 0.5063], ["N", 0.1667, 0.3333, 0.5063], ["N", 0.3333, 0.6667, 0.5063], ["N", 0.3333, 0.1667, 0.5063], ["N", 0.5, 0.5, 0.5063], ["N", 0.6667, 0.8333, 0.5063], ["N", 0.5, 0.0, 0.5063], ["N", 0.6667, 0.3333, 0.5063], ["N", 0.8333, 0.6667, 0.5063], ["N", 0.8333, 0.1667, 0.5063], ["Ga", 0.0, 0.5, 0.4664], ["Ga", 0.1667, 0.8333, 0.4664], ["Ga", 0.0, 0.0, 0.4664], ["Ga", 0.1667, 0.3333, 0.4664], ["Ga", 0.3333, 0.6667, 0.4664], ["Ga", 0.3333, 0.1667, 0.4664], ["Ga", 0.5, 0.5, 0.4664], ["Ga", 0.6667, 0.8333, 0.4664], ["Ga", 0.5, 0.0, 0.4664], ["Ga", 0.6667, 0.3333, 0.4664], ["Ga", 0.8333, 0.6667, 0.4664], ["Ga", 0.8333, 0.1667, 0.4664], ["N", 0.1667, 0.6667, 0.4533], ["N", 0.3333, 1.0, 0.4533], ["N", 0.1667, 0.1667, 0.4533], ["N", 0.3333, 0.5, 0.4533], ["N", 0.5, 0.8333, 0.4533], ["N", 0.5, 0.3333, 0.4533], ["N", 0.6667, 0.6667, 0.4533], ["N", 0.8333, 1.0, 0.4533], ["N", 0.6667, 0.1667, 0.4533], ["N", 0.8333, 0.5, 0.4533], ["N", 0.0, 0.8333, 0.4533], ["N", 1.0, 0.3333, 0.4533], ["Ga", 0.1667, 0.6667, 0.4134], ["Ga", 0.3333, 1.0, 0.4134], ["Ga", 0.1667, 0.1667, 0.4134], ["Ga", 0.3333, 0.5, 0.4134], ["Ga", 0.5, 0.8333, 0.4134], ["Ga", 0.5, 0.3333, 0.4134], ["Ga", 0.6667, 0.6667, 0.4134], ["Ga", 0.8333, 1.0, 0.4134], ["Ga", 0.6667, 0.1667, 0.4134], ["Ga", 0.8333, 0.5, 0.4134], ["Ga", 0.0, 0.8333, 0.4134], ["Ga", 1.0, 0.3333, 0.4134], ["N", 0.0, 0.5, 0.4003], ["N", 0.1667, 0.8333, 0.4003], ["N", 0.0, 0.0, 0.4003], ["N", 0.1667, 0.3333, 0.4003], ["N", 0.3333, 0.6667, 0.4003], ["N", 0.3333, 0.1667, 0.4003], ["N", 0.5, 0.5, 0.4003], ["N", 0.6667, 0.8333, 0.4003], ["N", 0.5, 0.0, 0.4003], ["N", 0.6667, 0.3333, 0.4003], ["N", 0.8333, 0.6667, 0.4003], ["N", 0.8333, 0.1667, 0.4003], ["Ga", 0.0, 0.5, 0.3604], ["Ga", 0.1667, 0.8333, 0.3604], ["Ga", 0.0, 0.0, 0.3604], ["Ga", 0.1667, 0.3333, 0.3604], ["Ga", 0.3333, 0.6667, 0.3604], ["Ga", 0.3333, 0.1667, 0.3604], ["Ga", 0.5, 0.5, 0.3604], ["Ga", 0.6667, 0.8333, 0.3604], ["Ga", 0.5, 0.0, 0.3604], ["Ga", 0.6667, 0.3333, 0.3604], ["Ga", 0.8333, 0.6667, 0.3604], ["Ga", 0.8333, 0.1667, 0.3604], ["N", 0.1667, 0.6667, 0.3473], ["N", 0.3333, 1.0, 0.3473], ["N", 0.1667, 0.1667, 0.3473], ["N", 0.3333, 0.5, 0.3473], ["N", 0.5, 0.8333, 0.3473], ["N", 0.5, 0.3333, 0.3473], ["N", 0.6667, 0.6667, 0.3473], ["N", 0.8333, 1.0, 0.3473], ["N", 0.6667, 0.1667, 0.3473], ["N", 0.8333, 0.5, 0.3473], ["N", 0.0, 0.8333, 0.3473], ["N", 1.0, 0.3333, 0.3473], ["H", 0.3333, 1.0, 0.3265], ["H", 0.1667, 0.1667, 0.3265], ["H", 0.3333, 0.5, 0.3265], ["H", 0.5, 0.8333, 0.3265], ["H", 0.6667, 0.6667, 0.3265], ["H", 0.6667, 0.1667, 0.3265], ["H", 0.8333, 0.5, 0.3265], ["H", 0.0, 0.8333, 0.3265], ["H", 1.0, 0.3333, 0.3265], ["Ga", 0.9983, 0.4993, 0.9998], ["Ga", 0.1674, 0.8345, 0.0064], ["Ga", 0.0007, 0.0042, 1.0], ["Ga", 0.1642, 0.3355, 0.0009], ["Ga", 0.3365, 0.6643, 0.0019], ["Ga", 0.3338, 0.1681, 0.0001], ["Ga", 0.499, 0.499, 0.001], ["Ga", 0.6682, 0.8349, 0.0003], ["Ga", 0.4911, 0.9883, 0.9992], ["Ga", 0.6657, 0.3326, 0.9994], ["Ga", 0.8321, 0.6675, 0.9973], ["Ga", 0.8322, 0.1664, 0.9994], ["N", 0.1679, 0.6669, 0.0131], ["N", 0.333, 0.0015, 0.014], ["N", 0.1677, 0.1689, 0.0129], ["N", 0.333, 0.4989, 0.0147], ["N", 0.5018, 0.8312, 0.0141], ["N", 0.5002, 0.3329, 0.0132], ["N", 0.6669, 0.6662, 0.0127], ["N", 0.8339, 0.0025, 0.0137], ["N", 0.6587, 0.1599, 0.0116], ["N", 0.8324, 0.5032, 0.0125], ["N", 0.9994, 0.8338, 0.0128], ["N", 0.9974, 0.3337, 0.014], ["Ga", 0.1665, 0.6649, 0.0536], ["Ga", 0.3352, 0.0018, 0.0537], ["Ga", 0.1669, 0.1671, 0.0527], ["Ga", 0.3335, 0.4995, 0.0536], ["Ga", 0.5011, 0.8336, 0.0532], ["Ga", 0.5006, 0.3335, 0.0528], ["Ga", 0.667, 0.6667, 0.0525], ["Ga", 0.8333, 0.0009, 0.0529], ["Ga", 0.6658, 0.1657, 0.052], ["Ga", 0.8331, 0.5009, 0.0522], ["Ga", 0.9978, 0.833, 0.0532], ["Ga", 0.9994, 0.333, 0.053], ["N", 0.0, 0.5, 0.066], ["N", 0.1667, 0.8333, 0.066], ["N", 0.0, 0.0, 0.066], ["N", 0.1667, 0.3333, 0.066], ["N", 0.3333, 0.6667, 0.066], ["N", 0.3333, 0.1667, 0.066], ["N", 0.5, 0.5, 0.066], ["N", 0.6667, 0.8333, 0.066], ["N", 0.5, 0.0, 0.066], ["N", 0.6667, 0.3333, 0.066], ["N", 0.8333, 0.6667, 0.066], ["N", 0.8333, 0.1667, 0.066], ["Ga", 0.0, 0.5, 0.106], ["Ga", 0.1667, 0.8333, 0.106], ["Ga", 0.0, 0.0, 0.106], ["Ga", 0.1667, 0.3333, 0.106], ["Ga", 0.3333, 0.6667, 0.106], ["Ga", 0.3333, 0.1667, 0.106], ["Ga", 0.5, 0.5, 0.106], ["Ga", 0.6667, 0.8333, 0.106], ["Ga", 0.5, 0.0, 0.106], ["Ga", 0.6667, 0.3333, 0.106], ["Ga", 0.8333, 0.6667, 0.106], ["Ga", 0.8333, 0.1667, 0.106], ["N", 0.1667, 0.6667, 0.119], ["N", 0.3333, 1.0, 0.119], ["N", 0.1667, 0.1667, 0.119], ["N", 0.3333, 0.5, 0.119], ["N", 0.5, 0.8333, 0.119], ["N", 0.5, 0.3333, 0.119], ["N", 0.6667, 0.6667, 0.119], ["N", 0.8333, 1.0, 0.119], ["N", 0.6667, 0.1667, 0.119], ["N", 0.8333, 0.5, 0.119], ["N", 0.0, 0.8333, 0.119], ["N", 1.0, 0.3333, 0.119], ["Ga", 0.1667, 0.6667, 0.1589], ["Ga", 0.3333, 1.0, 0.1589], ["Ga", 0.1667, 0.1667, 0.1589], ["Ga", 0.3333, 0.5, 0.1589], ["Ga", 0.5, 0.8333, 0.1589], ["Ga", 0.5, 0.3333, 0.1589], ["Ga", 0.6667, 0.6667, 0.1589], ["Ga", 0.8333, 1.0, 0.1589], ["Ga", 0.6667, 0.1667, 0.1589], ["Ga", 0.8333, 0.5, 0.1589], ["Ga", 0.0, 0.8333, 0.1589], ["Ga", 1.0, 0.3333, 0.1589], ["N", 0.0, 0.5, 0.172], ["N", 0.1667, 0.8333, 0.172], ["N", 0.0, 0.0, 0.172], ["N", 0.1667, 0.3333, 0.172], ["N", 0.3333, 0.6667, 0.172], ["N", 0.3333, 0.1667, 0.172], ["N", 0.5, 0.5, 0.172], ["N", 0.6667, 0.8333, 0.172], ["N", 0.5, 0.0, 0.172], ["N", 0.6667, 0.3333, 0.172], ["N", 0.8333, 0.6667, 0.172], ["N", 0.8333, 0.1667, 0.172], ["Ga", 0.0, 0.5, 0.2119], ["Ga", 0.1667, 0.8333, 0.2119], ["Ga", 0.0, 0.0, 0.2119], ["Ga", 0.1667, 0.3333, 0.2119], ["Ga", 0.3333, 0.6667, 0.2119], ["Ga", 0.3333, 0.1667, 0.2119], ["Ga", 0.5, 0.5, 0.2119], ["Ga", 0.6667, 0.8333, 0.2119], ["Ga", 0.5, 0.0, 0.2119], ["Ga", 0.6667, 0.3333, 0.2119], ["Ga", 0.8333, 0.6667, 0.2119], ["Ga", 0.8333, 0.1667, 0.2119], ["N", 0.1667, 0.6667, 0.225], ["N", 0.3333, 1.0, 0.225], ["N", 0.1667, 0.1667, 0.225], ["N", 0.3333, 0.5, 0.225], ["N", 0.5, 0.8333, 0.225], ["N", 0.5, 0.3333, 0.225], ["N", 0.6667, 0.6667, 0.225], ["N", 0.8333, 1.0, 0.225], ["N", 0.6667, 0.1667, 0.225], ["N", 0.8333, 0.5, 0.225], ["N", 0.0, 0.8333, 0.225], ["N", 1.0, 0.3333, 0.225], ["H", 0.3333, 1.0, 0.2458], ["H", 0.1667, 0.1667, 0.2458], ["H", 0.3333, 0.5, 0.2458], ["H", 0.5, 0.8333, 0.2458], ["H", 0.6667, 0.6667, 0.2458], ["H", 0.6667, 0.1667, 0.2458], ["H", 0.8333, 0.5, 0.2458], ["H", 0.0, 0.8333, 0.2458], ["H", 1.0, 0.3333, 0.2458], ["O", 0.5315, 0.4986, 0.6809], ["Ti", 0.5515, 0.551, 0.8406], ["O", 0.1055, 0.4733, 0.6616], ["O", 0.2711, 0.293, 0.9214], ["Ti", 0.0896, 0.2206, 0.907], ["O", 0.7819, 0.7555, 0.7679], ["O", 0.7074, 0.0275, 0.7315], ["O", 0.0882, 0.207, 0.8144], ["O", 0.3427, 0.6675, 0.6042], ["O", 0.6144, 0.5885, 0.8033], ["O", 0.8492, 0.9511, 0.8656], ["Ti", 0.3706, 0.1953, 0.9288], ["O", 0.4707, 0.4893, 0.9637], ["Ti", 0.8369, 0.8649, 0.9464], ["Ti", 0.1795, 0.5437, 0.629], ["O", 0.6723, 0.2874, 0.7482], ["Ti", 0.7217, 0.8717, 0.7477], ["B", 0.7764, 0.8907, 0.6199], ["O", 0.2021, 0.7818, 0.7233], ["O", 0.8602, 0.9222, 0.8176], ["O", 0.4496, 0.2859, 0.7814], ["B", 0.3145, 0.3877, 0.6215], ["B", 0.6903, 0.0472, 0.7042], ["Ti", 0.3672, 0.4885, 0.6729], ["O", 0.6348, 0.5359, 0.738], ["O", 0.2707, 0.7664, 0.9298], ["Ti", 0.4457, 0.8047, 0.6313], ["O", 0.1576, 0.8248, 0.781], ["Ti", 0.5291, 0.1829, 0.7703], ["O", 0.0032, 0.6775, 0.6449], ["O", 0.6059, 0.1426, 0.7992], ["O", 0.6069, 0.0946, 0.695], ["O", 0.4938, 0.1325, 0.6484], ["O", 0.3294, 0.0409, 0.9078], ["Ti", 0.9146, 0.3513, 0.9425], ["B", 0.2291, 0.8299, 0.8441], ["O", 0.4662, 0.98, 0.6109], ["O", 0.3413, 0.1505, 0.9633], ["O", 0.6396, 0.8381, 0.6092], ["O", 0.776, 0.6287, 0.6859], ["O", 0.881, 0.9017, 0.6039], ["B", 0.7456, 0.3152, 0.7242], ["O", 0.6911, 0.8579, 0.9632], ["O", 0.2957, 0.3472, 0.6483], ["O", 0.7937, 0.1559, 0.8246], ["O", 0.3452, 0.6653, 0.9636], ["Ti", 0.911, 0.1328, 0.8023], ["O", 0.3926, 0.0365, 0.7519], ["O", 0.03, 0.3325, 0.9166], ["O", 0.7916, 0.2718, 0.6491], ["B", 0.8455, 0.9308, 0.8931], ["O", 0.9573, 0.6587, 0.7285], ["O", 0.4086, 0.91, 0.9658], ["Ti", 0.3332, 0.482, 0.9451], ["B", 0.8228, 0.8665, 0.8436], ["O", 0.5767, 0.8972, 0.6567], ["B", 0.1264, 0.1182, 0.7423], ["O", 0.3675, 0.441, 0.833], ["O", 0.9464, 0.2738, 0.7775], ["O", 0.2449, 0.4883, 0.6991], ["O", 0.7162, 0.3182, 0.8335], ["O", 0.7805, 0.3526, 0.9202], ["O", 0.7678, 0.7245, 0.8436], ["Ti", 0.8093, 0.7342, 0.8036], ["O", 0.0011, 0.5056, 0.9629], ["O", 0.7374, 0.8191, 0.9067], ["O", 0.8436, 0.1967, 0.9628], ["B", 0.7041, 0.204, 0.8193], ["O", 0.7022, 0.3563, 0.7018], ["O", 0.1781, 0.3755, 0.9646], ["O", 0.1122, 0.9924, 0.7346], ["B", 0.7152, 0.9465, 0.6631], ["Ti", 0.2158, 0.2724, 0.8408], ["B", 0.7817, 0.2496, 0.6211], ["Ti", 0.6429, 0.239, 0.6711], ["O", 0.0221, 0.5121, 0.6096], ["O", 0.5439, 0.7313, 0.7551], ["O", 0.4993, 0.8832, 0.8948], ["O", 0.1939, 0.3849, 0.6098], ["O", 0.3118, 0.9641, 0.8352], ["O", 0.0463, 0.1693, 0.7318], ["Ti", 0.5395, 0.7423, 0.8956], ["Ti", 0.2107, 0.9093, 0.7478], ["O", 0.8141, 0.1619, 0.6087], ["O", 0.6877, 0.3507, 0.9631], ["O", 0.5276, 0.6728, 0.8624], ["O", 0.0684, 0.5581, 0.7028], ["O", 0.1456, 0.7301, 0.8257], ["Ti", 0.3347, 0.8817, 0.9008], ["B", 0.6028, 0.3074, 0.8469], ["O", 0.6823, 0.4421, 0.6546], ["O", 0.9418, 0.6879, 0.8031], ["O", 0.3878, 0.1501, 0.6082], ["O", 0.801, 0.9247, 0.6467], ["B", 0.3457, 0.7835, 0.9532], ["O", 0.5934, 0.4226, 0.8533], ["Ti", 0.7978, 0.6676, 0.7219], ["O", 0.2429, 0.7467, 0.6405], ["B", 0.3611, 0.0962, 0.8451], ["O", 0.86, 0.2976, 0.7231], ["O", 0.498, 0.1727, 0.8522], ["O", 0.7879, 0.8282, 0.7187], ["B", 0.0761, 0.6648, 0.718], ["O", 0.1407, 0.8375, 0.6093], ["O", 0.7684, 0.018, 0.6865], ["B", 0.0851, 0.749, 0.8029], ["Ti", 0.5534, 0.579, 0.7654], ["O", 0.1228, 0.2612, 0.8719], ["O", 0.4132, 0.6002, 0.9144], ["O", 0.9886, 0.0025, 0.9631], ["B", 0.3458, 0.3038, 0.7696], ["O", 0.2252, 0.1876, 0.7622], ["O", 0.3723, 0.4363, 0.7653], ["O", 0.551, 0.3153, 0.9228], ["O", 0.3871, 0.6271, 0.6506], ["B", 0.1406, 0.5082, 0.6891], ["B", 0.6614, 0.5216, 0.6741], ["B", 0.4448, 0.0889, 0.6227], ["O", 0.8383, 0.7165, 0.9611], ["O", 0.4337, 0.4336, 0.6076], ["B", 0.1281, 0.7598, 0.6314], ["O", 0.7432, 0.3379, 0.6075], ["B", 0.6729, 0.3413, 0.9356], ["Ti", 0.8467, 0.5237, 0.6314], ["O", 0.9499, 0.0222, 0.9098], ["Ti", 0.9015, 0.1877, 0.7452], ["O", 0.8433, 0.0222, 0.7703], ["O", 0.2284, 0.7957, 0.8708], ["O", 0.7977, 0.6052, 0.6075], ["O", 0.2736, 0.1485, 0.8457]]}, "structure_after_r2scan": {"lattice_angstrom": [[9.567, 5.524, 0.0], [-9.567, 5.524, 0.0], [0.0, 0.0, 49.026]], "sites_fractional": [["Ga", 0.0022, 0.5012, 0.5709], ["Ga", 0.1645, 0.8331, 0.5724], ["Ga", 0.9875, 0.9905, 0.5733], ["Ga", 0.1691, 0.3363, 0.5723], ["Ga", 0.3345, 0.666, 0.5674], ["Ga", 0.3426, 0.1642, 0.5742], ["Ga", 0.4948, 0.4948, 0.572], ["Ga", 0.6649, 0.834, 0.5712], ["Ga", 0.4954, 0.9976, 0.5719], ["Ga", 0.674, 0.3352, 0.5715], ["Ga", 0.8325, 0.6662, 0.5717], ["Ga", 0.83, 0.1647, 0.5717], ["N", 0.1662, 0.6681, 0.5583], ["N", 0.3304, 0.9965, 0.5587], ["N", 0.167, 0.1629, 0.5633], ["N", 0.3322, 0.497, 0.5571], ["N", 0.5009, 0.8363, 0.558], ["N", 0.5049, 0.3328, 0.5594], ["N", 0.663, 0.6643, 0.56], ["N", 0.8303, 0.0017, 0.558], ["N", 0.6626, 0.1634, 0.559], ["N", 0.8373, 0.5018, 0.558], ["N", 0.9981, 0.8321, 0.559], ["N", 0.0008, 0.3321, 0.5596], ["Ga", 0.1658, 0.6674, 0.5188], ["Ga", 0.3329, 0.9995, 0.5194], ["Ga", 0.1669, 0.1656, 0.5208], ["Ga", 0.3334, 0.4989, 0.5183], ["Ga", 0.5011, 0.8351, 0.5186], ["Ga", 0.5008, 0.333, 0.5197], ["Ga", 0.666, 0.6661, 0.5197], ["Ga", 0.8332, 0.0006, 0.519], ["Ga", 0.6659, 0.166, 0.5193], ["Ga", 0.8338, 0.5003, 0.5188], ["Ga", 0.9999, 0.8332, 0.5195], ["Ga", 0.0003, 0.3332, 0.5194], ["N", 0.0, 0.5, 0.5063], ["N", 0.1667, 0.8333, 0.5063], ["N", 0.0, 0.0, 0.5063], ["N", 0.1667, 0.3333, 0.5063], ["N", 0.3333, 0.6667, 0.5063], ["N", 0.3333, 0.1667, 0.5063], ["N", 0.5, 0.5, 0.5063], ["N", 0.6667, 0.8333, 0.5063], ["N", 0.5, 0.0, 0.5063], ["N", 0.6667, 0.3333, 0.5063], ["N", 0.8333, 0.6667, 0.5063], ["N", 0.8333, 0.1667, 0.5063], ["Ga", 0.0, 0.5, 0.4664], ["Ga", 0.1667, 0.8333, 0.4664], ["Ga", 0.0, 0.0, 0.4664], ["Ga", 0.1667, 0.3333, 0.4664], ["Ga", 0.3333, 0.6667, 0.4664], ["Ga", 0.3333, 0.1667, 0.4664], ["Ga", 0.5, 0.5, 0.4664], ["Ga", 0.6667, 0.8333, 0.4664], ["Ga", 0.5, 0.0, 0.4664], ["Ga", 0.6667, 0.3333, 0.4664], ["Ga", 0.8333, 0.6667, 0.4664], ["Ga", 0.8333, 0.1667, 0.4664], ["N", 0.1667, 0.6667, 0.4533], ["N", 0.3333, 1.0, 0.4533], ["N", 0.1667, 0.1667, 0.4533], ["N", 0.3333, 0.5, 0.4533], ["N", 0.5, 0.8333, 0.4533], ["N", 0.5, 0.3333, 0.4533], ["N", 0.6667, 0.6667, 0.4533], ["N", 0.8333, 1.0, 0.4533], ["N", 0.6667, 0.1667, 0.4533], ["N", 0.8333, 0.5, 0.4533], ["N", 0.0, 0.8333, 0.4533], ["N", 1.0, 0.3333, 0.4533], ["Ga", 0.1667, 0.6667, 0.4134], ["Ga", 0.3333, 1.0, 0.4134], ["Ga", 0.1667, 0.1667, 0.4134], ["Ga", 0.3333, 0.5, 0.4134], ["Ga", 0.5, 0.8333, 0.4134], ["Ga", 0.5, 0.3333, 0.4134], ["Ga", 0.6667, 0.6667, 0.4134], ["Ga", 0.8333, 1.0, 0.4134], ["Ga", 0.6667, 0.1667, 0.4134], ["Ga", 0.8333, 0.5, 0.4134], ["Ga", 0.0, 0.8333, 0.4134], ["Ga", 1.0, 0.3333, 0.4134], ["N", 0.0, 0.5, 0.4003], ["N", 0.1667, 0.8333, 0.4003], ["N", 0.0, 0.0, 0.4003], ["N", 0.1667, 0.3333, 0.4003], ["N", 0.3333, 0.6667, 0.4003], ["N", 0.3333, 0.1667, 0.4003], ["N", 0.5, 0.5, 0.4003], ["N", 0.6667, 0.8333, 0.4003], ["N", 0.5, 0.0, 0.4003], ["N", 0.6667, 0.3333, 0.4003], ["N", 0.8333, 0.6667, 0.4003], ["N", 0.8333, 0.1667, 0.4003], ["Ga", 0.0, 0.5, 0.3604], ["Ga", 0.1667, 0.8333, 0.3604], ["Ga", 0.0, 0.0, 0.3604], ["Ga", 0.1667, 0.3333, 0.3604], ["Ga", 0.3333, 0.6667, 0.3604], ["Ga", 0.3333, 0.1667, 0.3604], ["Ga", 0.5, 0.5, 0.3604], ["Ga", 0.6667, 0.8333, 0.3604], ["Ga", 0.5, 0.0, 0.3604], ["Ga", 0.6667, 0.3333, 0.3604], ["Ga", 0.8333, 0.6667, 0.3604], ["Ga", 0.8333, 0.1667, 0.3604], ["N", 0.1667, 0.6667, 0.3473], ["N", 0.3333, 1.0, 0.3473], ["N", 0.1667, 0.1667, 0.3473], ["N", 0.3333, 0.5, 0.3473], ["N", 0.5, 0.8333, 0.3473], ["N", 0.5, 0.3333, 0.3473], ["N", 0.6667, 0.6667, 0.3473], ["N", 0.8333, 1.0, 0.3473], ["N", 0.6667, 0.1667, 0.3473], ["N", 0.8333, 0.5, 0.3473], ["N", 0.0, 0.8333, 0.3473], ["N", 1.0, 0.3333, 0.3473], ["H", 0.3333, 1.0, 0.3265], ["H", 0.1667, 0.1667, 0.3265], ["H", 0.3333, 0.5, 0.3265], ["H", 0.5, 0.8333, 0.3265], ["H", 0.6667, 0.6667, 0.3265], ["H", 0.6667, 0.1667, 0.3265], ["H", 0.8333, 0.5, 0.3265], ["H", 0.0, 0.8333, 0.3265], ["H", 1.0, 0.3333, 0.3265], ["Ga", 0.999, 0.4995, 0.9997], ["Ga", 0.1709, 0.8359, 0.0053], ["Ga", 0.0017, 0.0032, 0.0005], ["Ga", 0.1645, 0.336, 0.0005], ["Ga", 0.337, 0.6647, 0.0015], ["Ga", 0.3357, 0.1691, 0.0007], ["Ga", 0.4999, 0.4991, 0.0011], ["Ga", 0.6703, 0.8355, 0.0007], ["Ga", 0.4883, 0.9868, 0.9994], ["Ga", 0.6672, 0.3331, 0.9998], ["Ga", 0.8329, 0.6669, 0.9978], ["Ga", 0.8344, 0.1674, 0.9992], ["N", 0.1688, 0.6671, 0.013], ["N", 0.3339, 0.003, 0.0146], ["N", 0.1688, 0.17, 0.0128], ["N", 0.3334, 0.4992, 0.0144], ["N", 0.5026, 0.8311, 0.0139], ["N", 0.502, 0.3341, 0.0135], ["N", 0.6678, 0.6663, 0.0129], ["N", 0.8356, 0.0035, 0.0138], ["N", 0.6595, 0.1589, 0.0111], ["N", 0.8344, 0.5032, 0.0127], ["N", 0.0015, 0.8332, 0.0129], ["N", 0.9983, 0.3344, 0.014], ["Ga", 0.1665, 0.6652, 0.0533], ["Ga", 0.3348, 0.0017, 0.0539], ["Ga", 0.167, 0.1675, 0.0526], ["Ga", 0.3333, 0.4995, 0.0534], ["Ga", 0.501, 0.8334, 0.0532], ["Ga", 0.5007, 0.3337, 0.0529], ["Ga", 0.667, 0.6667, 0.0526], ["Ga", 0.8335, 0.0011, 0.0529], ["Ga", 0.6658, 0.1654, 0.0518], ["Ga", 0.8335, 0.501, 0.0523], ["Ga", 0.9985, 0.8329, 0.053], ["Ga", 0.9996, 0.3331, 0.053], ["N", 0.0, 0.5, 0.066], ["N", 0.1667, 0.8333, 0.066], ["N", 0.0, 0.0, 0.066], ["N", 0.1667, 0.3333, 0.066], ["N", 0.3333, 0.6667, 0.066], ["N", 0.3333, 0.1667, 0.066], ["N", 0.5, 0.5, 0.066], ["N", 0.6667, 0.8333, 0.066], ["N", 0.5, 0.0, 0.066], ["N", 0.6667, 0.3333, 0.066], ["N", 0.8333, 0.6667, 0.066], ["N", 0.8333, 0.1667, 0.066], ["Ga", 0.0, 0.5, 0.106], ["Ga", 0.1667, 0.8333, 0.106], ["Ga", 0.0, 0.0, 0.106], ["Ga", 0.1667, 0.3333, 0.106], ["Ga", 0.3333, 0.6667, 0.106], ["Ga", 0.3333, 0.1667, 0.106], ["Ga", 0.5, 0.5, 0.106], ["Ga", 0.6667, 0.8333, 0.106], ["Ga", 0.5, 0.0, 0.106], ["Ga", 0.6667, 0.3333, 0.106], ["Ga", 0.8333, 0.6667, 0.106], ["Ga", 0.8333, 0.1667, 0.106], ["N", 0.1667, 0.6667, 0.119], ["N", 0.3333, 1.0, 0.119], ["N", 0.1667, 0.1667, 0.119], ["N", 0.3333, 0.5, 0.119], ["N", 0.5, 0.8333, 0.119], ["N", 0.5, 0.3333, 0.119], ["N", 0.6667, 0.6667, 0.119], ["N", 0.8333, 1.0, 0.119], ["N", 0.6667, 0.1667, 0.119], ["N", 0.8333, 0.5, 0.119], ["N", 0.0, 0.8333, 0.119], ["N", 1.0, 0.3333, 0.119], ["Ga", 0.1667, 0.6667, 0.1589], ["Ga", 0.3333, 1.0, 0.1589], ["Ga", 0.1667, 0.1667, 0.1589], ["Ga", 0.3333, 0.5, 0.1589], ["Ga", 0.5, 0.8333, 0.1589], ["Ga", 0.5, 0.3333, 0.1589], ["Ga", 0.6667, 0.6667, 0.1589], ["Ga", 0.8333, 1.0, 0.1589], ["Ga", 0.6667, 0.1667, 0.1589], ["Ga", 0.8333, 0.5, 0.1589], ["Ga", 0.0, 0.8333, 0.1589], ["Ga", 1.0, 0.3333, 0.1589], ["N", 0.0, 0.5, 0.172], ["N", 0.1667, 0.8333, 0.172], ["N", 0.0, 0.0, 0.172], ["N", 0.1667, 0.3333, 0.172], ["N", 0.3333, 0.6667, 0.172], ["N", 0.3333, 0.1667, 0.172], ["N", 0.5, 0.5, 0.172], ["N", 0.6667, 0.8333, 0.172], ["N", 0.5, 0.0, 0.172], ["N", 0.6667, 0.3333, 0.172], ["N", 0.8333, 0.6667, 0.172], ["N", 0.8333, 0.1667, 0.172], ["Ga", 0.0, 0.5, 0.2119], ["Ga", 0.1667, 0.8333, 0.2119], ["Ga", 0.0, 0.0, 0.2119], ["Ga", 0.1667, 0.3333, 0.2119], ["Ga", 0.3333, 0.6667, 0.2119], ["Ga", 0.3333, 0.1667, 0.2119], ["Ga", 0.5, 0.5, 0.2119], ["Ga", 0.6667, 0.8333, 0.2119], ["Ga", 0.5, 0.0, 0.2119], ["Ga", 0.6667, 0.3333, 0.2119], ["Ga", 0.8333, 0.6667, 0.2119], ["Ga", 0.8333, 0.1667, 0.2119], ["N", 0.1667, 0.6667, 0.225], ["N", 0.3333, 1.0, 0.225], ["N", 0.1667, 0.1667, 0.225], ["N", 0.3333, 0.5, 0.225], ["N", 0.5, 0.8333, 0.225], ["N", 0.5, 0.3333, 0.225], ["N", 0.6667, 0.6667, 0.225], ["N", 0.8333, 1.0, 0.225], ["N", 0.6667, 0.1667, 0.225], ["N", 0.8333, 0.5, 0.225], ["N", 0.0, 0.8333, 0.225], ["N", 1.0, 0.3333, 0.225], ["H", 0.3333, 1.0, 0.2458], ["H", 0.1667, 0.1667, 0.2458], ["H", 0.3333, 0.5, 0.2458], ["H", 0.5, 0.8333, 0.2458], ["H", 0.6667, 0.6667, 0.2458], ["H", 0.6667, 0.1667, 0.2458], ["H", 0.8333, 0.5, 0.2458], ["H", 0.0, 0.8333, 0.2458], ["H", 1.0, 0.3333, 0.2458], ["O", 0.5553, 0.5125, 0.6835], ["Ti", 0.5829, 0.5825, 0.843], ["O", 0.1362, 0.4861, 0.6621], ["O", 0.2815, 0.2921, 0.9229], ["Ti", 0.1096, 0.2185, 0.9054], ["O", 0.8407, 0.8219, 0.7758], ["O", 0.7733, 0.0754, 0.7317], ["O", 0.1327, 0.2287, 0.8135], ["O", 0.3475, 0.6679, 0.6044], ["O", 0.6675, 0.6338, 0.8071], ["O", 0.8313, 0.9942, 0.8704], ["Ti", 0.3797, 0.1926, 0.9297], ["O", 0.4686, 0.4882, 0.964], ["Ti", 0.8387, 0.8603, 0.9472], ["Ti", 0.1894, 0.5456, 0.628], ["O", 0.708, 0.3072, 0.7484], ["Ti", 0.7992, 0.9244, 0.749], ["B", 0.7823, 0.893, 0.6205], ["O", 0.2636, 0.8304, 0.723], ["O", 0.8784, 0.977, 0.8229], ["O", 0.5024, 0.3299, 0.782], ["B", 0.3277, 0.3938, 0.6217], ["B", 0.7299, 0.0594, 0.705], ["Ti", 0.3945, 0.5031, 0.6725], ["O", 0.721, 0.5917, 0.7431], ["O", 0.264, 0.7635, 0.9293], ["Ti", 0.4562, 0.8121, 0.6312], ["O", 0.1617, 0.8517, 0.7784], ["Ti", 0.5766, 0.2206, 0.774], ["O", 0.0206, 0.6813, 0.6453], ["O", 0.6542, 0.1977, 0.8049], ["O", 0.675, 0.1313, 0.6932], ["O", 0.5312, 0.1549, 0.6478], ["O", 0.316, 0.033, 0.9093], ["Ti", 0.9435, 0.352, 0.9418], ["B", 0.2748, 0.862, 0.8488], ["O", 0.4797, 0.9893, 0.6111], ["O", 0.3513, 0.1516, 0.9642], ["O", 0.6478, 0.8435, 0.6091], ["O", 0.7995, 0.661, 0.6843], ["O", 0.8943, 0.9175, 0.6055], ["B", 0.7868, 0.348, 0.725], ["O", 0.6935, 0.8563, 0.9638], ["O", 0.3162, 0.3581, 0.6487], ["O", 0.8548, 0.2261, 0.8284], ["O", 0.3398, 0.66, 0.9631], ["Ti", 0.9573, 0.1869, 0.8047], ["O", 0.4355, 0.062, 0.7597], ["O", 0.0554, 0.337, 0.9129], ["O", 0.8275, 0.3131, 0.6476], ["B", 0.8428, 0.9516, 0.8961], ["O", 0.0191, 0.704, 0.7254], ["O", 0.3848, 0.896, 0.968], ["Ti", 0.3324, 0.4788, 0.9449], ["B", 0.829, 0.9192, 0.8483], ["O", 0.585, 0.9148, 0.6561], ["B", 0.1866, 0.1758, 0.7432], ["O", 0.4099, 0.4435, 0.8338], ["O", 0.0023, 0.329, 0.7797], ["O", 0.2781, 0.5026, 0.6995], ["O", 0.7549, 0.3648, 0.8406], ["O", 0.7971, 0.3479, 0.9232], ["O", 0.7882, 0.7796, 0.8491], ["Ti", 0.8552, 0.7947, 0.8115], ["O", 0.0091, 0.5033, 0.9628], ["O", 0.7389, 0.8327, 0.9084], ["O", 0.8603, 0.1998, 0.9626], ["B", 0.7542, 0.2614, 0.8249], ["O", 0.7404, 0.3849, 0.7022], ["O", 0.1724, 0.3719, 0.9639], ["O", 0.189, 0.0576, 0.7356], ["B", 0.7091, 0.929, 0.6646], ["Ti", 0.2621, 0.2694, 0.8389], ["B", 0.7985, 0.2687, 0.6204], ["Ti", 0.6786, 0.2662, 0.6712], ["O", 0.0317, 0.5143, 0.6094], ["O", 0.6198, 0.7865, 0.7531], ["O", 0.4949, 0.8827, 0.8978], ["O", 0.2035, 0.3865, 0.6104], ["O", 0.3913, 0.9901, 0.8562], ["O", 0.0871, 0.2053, 0.7338], ["Ti", 0.5407, 0.748, 0.8971], ["Ti", 0.2581, 0.9486, 0.7487], ["O", 0.8242, 0.1737, 0.6093], ["O", 0.6867, 0.3599, 0.9639], ["O", 0.5302, 0.6881, 0.8627], ["O", 0.1332, 0.6083, 0.7008], ["O", 0.2426, 0.8344, 0.8219], ["Ti", 0.3263, 0.8779, 0.9], ["B", 0.6448, 0.3595, 0.8542], ["O", 0.7038, 0.4614, 0.6558], ["O", 0.0076, 0.7786, 0.816], ["O", 0.4045, 0.1604, 0.6089], ["O", 0.7958, 0.909, 0.6482], ["B", 0.3332, 0.7756, 0.9533], ["O", 0.6462, 0.481, 0.8605], ["Ti", 0.8578, 0.7042, 0.7193], ["O", 0.2597, 0.7552, 0.6409], ["B", 0.4169, 0.1233, 0.8508], ["O", 0.9121, 0.3503, 0.7252], ["O", 0.5351, 0.2313, 0.8612], ["O", 0.8877, 0.8789, 0.7238], ["B", 0.141, 0.7134, 0.7163], ["O", 0.154, 0.8415, 0.6094], ["O", 0.7507, 0.966, 0.6907], ["B", 0.1375, 0.8208, 0.8054], ["Ti", 0.6322, 0.6416, 0.7679], ["O", 0.1675, 0.2399, 0.8705], ["O", 0.4167, 0.5981, 0.9145], ["O", 0.9902, 0.9966, 0.9638], ["B", 0.4107, 0.3645, 0.77], ["O", 0.2844, 0.2639, 0.7613], ["O", 0.4514, 0.5021, 0.7672], ["O", 0.5618, 0.2967, 0.9225], ["O", 0.4188, 0.644, 0.6506], ["B", 0.1827, 0.5335, 0.6887], ["B", 0.6856, 0.544, 0.675], ["B", 0.468, 0.1038, 0.6231], ["O", 0.8367, 0.7106, 0.9615], ["O", 0.4459, 0.443, 0.6075], ["B", 0.1442, 0.7659, 0.6315], ["O", 0.7503, 0.3477, 0.6068], ["B", 0.6841, 0.3362, 0.937], ["Ti", 0.8622, 0.5325, 0.6315], ["O", 0.9605, 0.0276, 0.9111], ["Ti", 0.9536, 0.2405, 0.7474], ["O", 0.8863, 0.0775, 0.7735], ["O", 0.214, 0.7768, 0.8703], ["O", 0.8167, 0.6188, 0.6079], ["O", 0.3209, 0.1412, 0.8367]]}, "definitions": "The barrier for holes is the channel's valence edge less the insulator's, and that for electrons is the insulator's conduction edge less the channel's. By our own rule, the glass's valence edge passes over one filled level for every 20 anions, which in oxides usually puts it 0.2 to 0.7 eV under the highest, and with nitrogen can put it further. Its conduction edge passes over up to as many empty levels that are spread over fewer than ten atoms.", "run_times": ["r²SCAN and HSE06 on the channel's crystal (4 atoms): 11 s on 16 vCPUs (Intel Xeon).", "melt, quench and vibrations of the glass with PET-MAD, 6 runs (110 atoms): 1,914 to 2,860 s each on 4 vCPUs (AMD EPYC).", "r²SCAN relaxation of the glass in the DFT code, 6 runs (110 atoms): 242 to 987 s each on 16 vCPUs (AMD EPYC, Intel Xeon).", "levels of the glass in the DFT code, once with HSE06 and twice with dielectric-dependent PBE0, 6 runs (110 atoms): 272 to 730 s each on 16 vCPUs (AMD EPYC, Intel Xeon).", "melt and quench of the insulator on the channel with PET-MAD, 10 runs (298 atoms): 1,290 to 2,021 s each on 16 vCPUs (AMD EPYC).", "r²SCAN relaxation of the stack in the DFT code, 10 runs (388 atoms): 454 to 888 s each on 16 vCPUs (AMD EPYC)."]}